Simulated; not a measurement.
{"film": "amorphous In–Ga–Zn oxide (In:Ga:Zn = 10:1:1)", "defect": "one H in an oxygen vacancy", "method": "Plane-wave PAW DFT in VASP 6.6.1, with the potentials In_d, Ga_d_GW, Zn, O and H, at 450 eV, in a periodic amorphous cell of about 72 metal atoms, made self-consistent at the one k-point (¼, ¼, ¼). Each run begins with a rough one in PBEsol, which in a charged cell gives a BRMIX warning, as it starts from neutral atoms. Every run is a single point at a structure that r²SCAN relaxed in our DFT code, in a cell that a learned potential had quenched. A defect's structure is a minimum from a search about one site. It needn't be the lowest there, nor its charge the stable one. The cell has one defect for about 100 O, and a uniform background cancels any charge. Its O are matched to the perfect film's by the least movement, which also names any vacant site, and a distance from the defect is from the nearest of that site and its H. r²SCAN and LAK are meta-GGAs, and HSE06 is a screened hybrid. A quadrupole coupling, as NMR sees it, is C_Q = eQV_zz/h, where V_zz is the largest principal value in size of the electric field gradient at the nucleus, with the atoms at rest and no spin. η is that tensor's asymmetry, from 0 to 1, and near 1 the sign of C_Q means little. Q is 2.85783 for ²H, −25.58 for ¹⁷O, 772 for ¹¹⁵In, 107 for ⁷¹Ga and 122 for ⁶⁷Zn, in mb (Pyykkö, Mol. Phys. 116, 1328, 2018), the last good to 8%. The cores are frozen, so their polarisation is left out. The atoms described are any H, any hydroxyl's O, the nearest metal to any H on metal and, where electrons are trapped, the nearby metal or pair of metals whose spheres gain most s electrons in r²SCAN. Beside an H, those must also match the metals that hold the electrons in our DFT code. If that leaves no O or no metal, the most changed one is added, which is that within 4 Å whose 1s level the defect moves most, up or down. In, Ga and Zn count as bonded to O within 2.65, 2.35 and 2.5 Å, and to H within 2.45, 2.2 and 2.25, and H to O within 1.3.", "film's_making": "The film is modelled by 7 cubic, periodic and stoichiometric cells of 177 atoms, with no surface and no hydrogen of their own. A learned potential cooled each from a melt, at 30 K/ps from 1,900 to 700 K, at no pressure. Most compositions were cooled more slowly, but those like this one then tend to crystallise. 1 more of this film's cells was dropped for beginning to crystallise. r²SCAN relaxed the cells to zero pressure, though a cube keeps a shear stress of about 1 GPa, and aged them: it put a vacancy (neutral, and +2) or a proton at each O, or a hydride beside each metal atom, relaxed, undid that and relaxed again, and kept any form that was over 0.04 eV lower with no O–O or metal–metal bond. A wider search can still find lower ones. A sputtered or ALD film isn't made so, and its structure may differ.", "known_errors": "Against PySCF's r²SCAN with all electrons in 11 small molecules, the gradients at In, Ga and Zn were on average 10 to 12% too small with the usual potentials, and 2 to 4% with semicore ones, which free the next s and p shells. With either they were about 4% too small at O, and 3% too large at H. In four cells of amorphous InGaZnO₄, semicore potentials raised In's by 10%, Ga's by 9% and Zn's by 4%. No value here is corrected for that. In five defects' cells with the usual potentials, a cutoff of 600 eV or four k-points moved an element's in r²SCAN by under 1% on average. No larger cell was tried, and no second code has repeated a film.", "lab_check": "Against seven measured couplings of Zn, Ga and O in crystalline oxides and hydroxides, r²SCAN's median miss was 20%, which misses our bar of 15%, LAK's 20% and HSE06's 18%. r²SCAN's were 20 to 26% too small at three Ga, 43% at the one Zn, and up to 17% too large at three O. With semicore potentials, which we tried afterwards, its median miss was 18%. We found none at In or H, or in a film.", "series": "Quadrupole couplings: single H atoms in oxygen vacancies in amorphous In–Ga–Zn oxide (In:Ga:Zn = 10:1:1)", "cell": {"name": "cell 2, site 94", "atoms_with_no_defect": "In60 Ga6 Zn6 O105", "side_Å": 13.31, "film's_density_g/cm³": 6.57}, "charge": "+1", "hydrogen_is": "H on metal", "metals_about_the_vacant_site_in_the_perfect_film": "In3", "atoms_within_4_Å_of_the_defect_or_described_below,_by_their_numbers_in_this_cell,_xyz_in_Å": "the vacant site: -0.06 -0.15 0.27; H 176: 0.00 0.00 0.00; In 30: 0.47 1.76 -0.52; In 13: 0.05 -1.82 -1.09; In 16: 0.36 -1.25 2.29; O 175: -0.58 -0.52 -2.67; O 137: 0.03 -2.88 0.81; O 158: 2.29 -0.83 1.73; O 72: 2.59 1.42 -0.51; O 172: 0.11 2.79 1.26; O 167: 2.18 -1.85 -1.23; O 86: -1.52 2.49 -1.33; O 160: -2.19 -2.27 -1.02; O 145: -1.71 -1.81 2.67; In 54: 3.40 -0.51 -0.05; O 108: 0.25 0.30 3.74; O 149: -3.41 0.58 -1.00; In 40: -2.19 0.83 -2.77; In 31: 0.64 2.22 3.17; O 113: 0.92 2.86 -2.35; In 2: -2.10 -3.33 0.93; Ga 60: -3.16 2.29 -0.41", "nuclei": [{"nucleus": "²H of atom 176", "is": "an H on metal", "neighbours_(and_how_many_O_each_metal_has)": "In at 1.90 Å (4 O), In at 2.12 Å (5 O); nearest O at 2.78 and 2.99 Å", "C_Q_MHz": {"r²SCAN": 0.043, "LAK": 0.045, "HSE06": 0.044}, "η": {"r²SCAN": 0.35, "LAK": 0.35, "HSE06": 0.36}}, {"nucleus": "¹⁷O of atom 137", "is": "the most changed O within 4 Å", "neighbours_(and_how_many_O_each_metal_has)": "In at 2.17 Å (5 O), In at 2.18 Å (7 O), In at 2.23 Å (5 O), In at 2.32 Å (6 O)", "from_the_defect_Å": 2.79, "in_the_perfect_film": "In at 2.14 Å (6 O), In at 2.21 Å (6 O), In at 2.23 Å (6 O), In at 2.32 Å (6 O)", "moved_from_there_Å": 0.14, "in_the_perfect_film_in_r²SCAN": {"C_Q_MHz": 2.4, "η": 0.59}, "C_Q_MHz": {"r²SCAN": -2.06, "LAK": -1.96, "HSE06": -2.15}, "η": {"r²SCAN": 0.63, "LAK": 0.64, "HSE06": 0.64}}, {"nucleus": "¹¹⁵In of atom 30", "is": "the nearest metal to an H on metal", "neighbours": "O at 2.10, 2.14, 2.18 and 2.27 Å; H at 1.90 Å; nearest metal In at 3.27 Å", "from_the_defect_Å": 1.9, "in_the_perfect_film": "O at 2.07, 2.11, 2.16, 2.23 and 2.28 Å; nearest metal In at 3.31 Å", "moved_from_there_Å": 0.08, "in_the_perfect_film_in_r²SCAN": {"C_Q_MHz": 132, "η": 0.68}, "C_Q_MHz": {"r²SCAN": 119, "LAK": 117, "HSE06": 124}, "η": {"r²SCAN": 0.57, "LAK": 0.57, "HSE06": 0.56}}], "other_atoms_within_4_Å": {"columns": "the atom (and its neighbours), its distance from the defect in Å, C_Q in MHz in the perfect film in r²SCAN, the same here in r²SCAN, LAK and HSE06, and η here in r²SCAN", "rows": ["In 13 (5 O and 1 H, was 6 O) 2.12 -162 -85 -84 -91 0.45", "In 16 (5 O, was 6 O) 2.35 136 178 176 191 0.91", "O 175 (In3) 2.78 5.15 5.25 4.88 5.55 0.22", "O 158 (In3) 2.86 5.24 5.89 5.43 6.21 0.27", "O 72 (In4) 3.00 1.74 1.86 1.72 2.00 0.82", "O 172 (In3) 3.07 6.15 6.31 5.85 6.60 0.29", "O 167 (In4) 3.11 -1.03 1.26 1.19 1.33 0.46", "O 86 (In3Ga) 3.21 -2.03 -2.12 -2.00 -2.23 0.51", "O 160 (In4) 3.27 3.47 3.17 3.01 3.29 0.28", "O 145 (In4) 3.35 2.36 2.55 2.41 2.64 0.83", "In 54 (6 O) 3.44 79 -68 -67 -72 0.47", "O 108 (In3) 3.52 5.13 5.33 4.81 5.66 0.41", "O 149 (In2Ga) 3.60 5.51 5.47 5.04 5.76 0.69", "In 40 (5 O) 3.63 -125 -144 -142 -153 0.62", "In 31 (5 O) 3.81 228 209 207 221 0.85", "O 113 (In4) 3.82 1.62 1.58 1.43 1.72 0.64", "In 2 (7 O, was 6 O) 3.84 -153 134 134 141 0.98", "Ga 60 (4 O) 3.92 16.6 16.3 16.2 16.9 0.78"]}, "run_times": ["r²SCAN ground state, with core levels and field gradients, in VASP, 2 runs (177 atoms): 630 to 789 s each on 16 vCPUs (AMD EPYC, Intel Xeon).", "LAK ground state, with core levels and field gradients, in VASP (177 atoms): 988 s on 16 vCPUs (Intel Xeon).", "HSE06 ground state, with core levels and field gradients, in VASP (177 atoms): 3,768 s on 16 vCPUs (AMD EPYC)."]}